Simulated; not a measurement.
{"formula": "Ti4C3N", "space_group": "Pm-3m", "property": "electric field gradients and quadrupole couplings", "method": {"name": "r²SCAN", "program": "dft", "known_error": "In our tests on 74 crystals, 83 quadrupole couplings of various elements lay typically 10% from the measured ones, and within 25% four times in five, though small ones can be far off."}, "notes": ["The gradients are for atoms at rest. Vzz is the tensor's principal value of largest size. A coupling is the size of eQVzz/h, for the isotope's tabulated quadrupole moment Q (Stone, IAEA, INDC(NDS)-0833, 2021). A site's number counts its element's sites in the structure's order."], "caution": "Some of these results are doubtful; see the notes after them.", "values": {"sites": {"Ti1": {"Vzz_1e21_V_per_m2": 0.0}, "Ti2": {"Vzz_1e21_V_per_m2": 3.97, "asymmetry": 0.0, "Vzz_axis": "along ⟨100⟩ (towards a neighbouring N)", "isotope": "49Ti", "quadrupole_coupling_size_MHz": 23.7, "highest_NQR_line_MHz": 5.09}, "C": {"Vzz_1e21_V_per_m2": -0.08, "asymmetry": 0.0}, "N": {"Vzz_1e21_V_per_m2": 0.0}}}, "structure": {"cell": {"a": 4.301}, "sites": [["Ti", "1a", 0, 0, 0], ["Ti", "3c", 0, 0.5, 0.5], ["C", "3d", 0.5, 0, 0], ["N", "1b", 0.5, 0.5, 0.5]], "relaxed_in": "r²SCAN", "starting_structure": "a calculated one from the Alexandria database"}, "ground_state": {"method": "r²SCAN", "program": "dft", "energy_above_hull_meV_per_atom": 0, "magnetic_order": "none"}, "notes_on_the_results": {"notes": ["At C, a coarser mesh of k-points may change the gradient by up to a quarter, or by 0.04 × 10²¹ V/m² where it is small."]}, "run_times": {"this_property": ["r²SCAN single point with electric field gradients, 2 runs (8 atoms): 10 s (5,324 k-points) and 13 s (2,916 k-points) on 4 vCPUs (AMD EPYC)."]}}